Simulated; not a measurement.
{"formula": "V5GeSi2", "space_group": "I4/mcm", "property": "Bader charges", "method": {"name": "r²SCAN, with Bader's analysis of the density", "program": "our DFT code", "known_error": "In our tests on over 100 crystals, our DFT code's and VASP's mean charges of an element differed by 0.01 e in the median, and by about 0.3 e at most, in perchlorates, where our DFT code's match a calculation with all the electrons."}, "notes": ["A Bader charge is not an oxidation state: in a salt it's usually smaller, and in an alloy it also counts how the atoms share the space.", "Our own script averages the atoms' charges, and gives any maximum of the density on a bond between two like atoms of a non-metal or metalloid to those atoms.", "Electrons between the atoms, as in an electride, count as an atom's unless the density has a maximum there."], "values": {"mean_charges_e": {"V": 0.77, "Ge": -1.37, "Si": -1.23}, "mean_basin_volumes_Å3": {"V": 11.1, "Ge": 18.6, "Si": 15.9}}, "structure": {"cell": {"a": 6.197, "c": 11.032}, "sites": [["V", "4c", 0, 0, 0], ["V", "16l", 0.1642, 0.6642, 0.15], ["Ge", "4a", 0, 0, 0.25], ["Si", "8h", 0.367, 0.867, 0]], "relaxed_in": "r²SCAN", "starting_structure": "a calculated one from the Alexandria database"}, "ground_state": {"method": "r²SCAN", "program": "our DFT code", "energy_above_hull_meV_per_atom": 33, "magnetic_order": "none"}, "run_times": {"this_property": ["Our DFT code, r²SCAN single point with Bader charges (16 atoms, 432 k-points): 50 s on 4 vCPUs (AMD EPYC)."]}}